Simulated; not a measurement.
{"film": "amorphous HfSiO₄", "gas": "H₂O", "bond": "Hf–O", "reaction": "Hf–O + H₂O → Hf–OH + H–O", "method": "Plane-wave PAW DFT in VASP 6.6.1, at Γ, in fixed periodic cells with one molecule and no spin. The learned potential PET-MAD, with D3(BJ), proposed paths from each bond's roomiest sides, chose the bonds that DFT repeats, and chose the optimiser's steps. r²SCAN+rVV10 converged every minimum and saddle on its own forces at 400 eV, and relaxed down both sides of each saddle. Vibrations, and the energies that an outcome or a doubt quotes, are also at those settings. The other energies are single points at those structures, at 600 eV and with harder PAW datasets for most non-metals, in r²SCAN+rVV10, r²SCAN, rev-vdW-DF2 and PBE0-D3(BJ), of which the last three may prefer other structures. The top and the products were also tried as a triplet and with opposed spins, in r²SCAN+rVV10.", "cells": "The film is modelled by 6 periodic cells, with no surface, which were chosen from 8 for a low energy, a wide gap and few dangling bonds. First the learned potential PET-MAD-S 1.6 quenched them from the melt at a median of about 70 K/ps, with springs to keep hot anions from pairing. r²SCAN, in an earlier build of our DFT code, then aged each by keeping whichever of over 100 local disturbances lowered it, and r²SCAN+rVV10 relaxed it to zero stress. This record uses 3 of them, with their atoms relaxed again in VASP.", "atoms_in_a_cell": {"Hf": 18, "O": 72, "Si": 18}, "check_against_measurements": "These reactions missed our check against the literature, which is thin, and covers only H₂O and H₂ at Si–O, Ge–O, Si–Si and Si–N. With zero-point energies, r²SCAN+rVV10's lowest energies of reaction were 0.5 to 1.6 eV under four measured enthalpies, in silica, a sodium silicate and amorphous silicon, with one sign right. That mean error of 1.1 eV, or 530% of their size, misses both our first mark of 35% and the looser 0.3 eV that replaced it. Looking afterwards, we found each measured value between our lowest and typical ones, so these quickly made cells' most strained bonds are probably weaker than those that such measurements see. Only two of three measured orders were right, as H₂ came out harder to free from silicon than from its nitride. Two barriers met their mark of 25% on average, which says little: H₂'s release from silicon was 36% too high, and SiO₂'s typical barrier for H₂O matched a value that a model only extrapolates from the growth of cracks.", "known_errors": "In 14 such reactions of small molecules, all four functionals put the top too low against CCSD(T), by 0.16 to 0.23 eV on average (12 to 18%). So their agreement doesn't bound the error, and a rate may be 10³ to 10⁴ times too high at 25 °C, though tunnelling would raise the true one. Their energies of reaction were 0.03 to 0.05 eV off (4 to 8%). At 26 bonds in films, none of them a sulphide or selenide, our second DFT code agreed in r²SCAN+rVV10 to about 0.01 eV (1 to 2%). So did a 2×2×2 mesh, but for In₂O₃ and silicon's Si–Si, where it was 0.05 to 0.08 eV higher (3 to 13%). The search can miss the molecule's lowest pose near a bond, which leaves a barrier too low. The rest is by the learned potential. In a cell twice as wide, tops moved by 0.05 eV on average (3%) and products by 0.08 eV (13%), mostly down. The choice of random bonds leaves a typical value unsure by about 0.2 eV (11% of a top, and 27% of an energy of reaction), and a lowest value depends on these cells' few most strained bonds. The search is less sure in a film with a metal. In three of six such cases, twice the effort found a top or products 0.3 to 0.4 eV lower (about half the lowest values' mean size). It moved medians by up to 0.4 eV (45% of their mean size) for H₂O, and by up to 1.9 eV (160%) for HBr in Al₂O₃, so a large molecule's typical values in a dense film mean little.", "definitions": "The molecule H–Y splits across one of the film's bonds M–X, to give M–Y and X–H. Here M is Hf, X is O, and Y is the molecule's O. At a metal, Y usually ends among several cations, of which M is only one and needn't be the nearest, so a film's different bonds can give much the same products. Energies over the free gas include the strain of making room in a cell of fixed volume, which a surface would spare, and which can outweigh the bonds' own energies in a dense film or for a large molecule. The molecule reacts alone, inside the film. A second molecule, a surface, a charge or a radical can lower the barrier greatly. Other reactions, as where H goes to an atom that isn't bonded to M, weren't searched, and may be easier or end lower. These products too may lie lower once they have moved further apart. The top is the path's highest saddle, and the barrier counts from the lowest minimum found before it, which is usually the intact molecule near the bond or bound to M. Its way through the film to that minimum isn't included, and may be the slower step. The potential also proposed other forms of the molecule and of the products near the path's two ends, and the ways between those and the path weren't followed. The energy of reaction is that of the products' lowest form found. Where the film relaxed lower once the gas was taken away, energies count from that. Rates are for one bond, by harmonic transition-state theory, with no tunnelling or back reaction. Only the molecule, M, X and X's own H vibrate, none more softly than 60 cm⁻¹. A prefactor goes with the barrier as given, and so holds the zero-point term. The rate at 1 bar is the rate once there times the chance that a molecule is there, in equilibrium with an ideal gas, and free energies have each gas at 1 bar. The film needn't last at these temperatures.", "search": "The cells have 328 such bonds. The potential searched 24 at random, and 24 more whose tops or products were their cell's lowest in a quicker look at the rest. At the random ones it found a saddle at 15, products that didn't last at 5, other bonds reacting too or instead at 3 and the molecule splitting at another bond first at 1. Those counts aren't DFT's.", "summary_eV": {"the lowest top over the free gas": {"r²SCAN+rVV10": -0.79, "r²SCAN": -0.57, "rev-vdW-DF2": -0.64, "PBE0-D3(BJ)": -0.65, "note": "Of the 6 bonds studied, the molecule splits at another bond first at 1. M and X stay bonded."}, "the barrier at the bond with the lowest top": {"r²SCAN+rVV10": 0.47, "r²SCAN": 0.47, "rev-vdW-DF2": 0.44, "PBE0-D3(BJ)": 0.48, "note": "Of the 6 bonds studied, the molecule splits at another bond first at 1. M and X stay bonded."}, "the lowest energy of reaction": {"r²SCAN+rVV10": -1.78, "r²SCAN": -1.53, "rev-vdW-DF2": -1.53, "PBE0-D3(BJ)": -1.63, "note": "M and X stay bonded."}, "a typical top over the free gas": {"r²SCAN+rVV10": 0.27, "r²SCAN": 0.52, "rev-vdW-DF2": 0.44, "PBE0-D3(BJ)": 0.43, "note": "It's over 3 bonds. The potential found a path of this reaction's own at only 15 of 24 random bonds. M and X stay bonded at 3 of them."}, "a typical barrier": {"note": "None is given at a metal, where it would mostly measure dragging a bound molecule from another cation to a crowded bond."}, "a typical energy of reaction": {"r²SCAN+rVV10": -0.2, "r²SCAN": 0.04, "rev-vdW-DF2": 0.0, "PBE0-D3(BJ)": -0.06, "note": "It's over 3 bonds. The potential found a path of this reaction's own at only 15 of 24 random bonds. M and X stay bonded at 3 of them."}}, "methods_agree_on": {"the sign of the lowest energy of reaction": true, "the sign of a typical energy of reaction": false, "the order of the bonds' tops": true, "the order of their energies of reaction": true}, "bonds": [{"cell": 2, "atoms_M_and_X": [7, 43], "chosen_for": "being typical", "outcome": "The path has one saddle. The barrier counts from another minimum of the molecule's, which lies 0.43 eV under the path's start. The molecule rests on another atom than M, and the barrier includes its move from there, where it may split more easily. M and X stay bonded in the products.", "over_the_free_gas_and_the_bare_film_eV": {"before the top": {"r²SCAN+rVV10": -0.89, "r²SCAN": -0.64, "rev-vdW-DF2": -0.71, "PBE0-D3(BJ)": -0.74}, "top": {"r²SCAN+rVV10": 0.25, "r²SCAN": 0.49, "rev-vdW-DF2": 0.45, "PBE0-D3(BJ)": 0.4}, "products": {"r²SCAN+rVV10": -0.3, "r²SCAN": -0.06, "rev-vdW-DF2": -0.06, "PBE0-D3(BJ)": -0.18}}, "barrier_eV": {"r²SCAN+rVV10": 1.14, "r²SCAN": 1.13, "rev-vdW-DF2": 1.17, "PBE0-D3(BJ)": 1.15}, "r²SCAN+rVV10": {"zero-point_energies_to_add_eV": {"before the top": 0.11, "top": 0.02, "products": 0.12}, "top's_imaginary_wavenumber_with_the_rest_of_the_film_held_per_cm": 686, "bare_film": {"M's_neighbours_Å": "O 1.91, O 1.94, O 2.05, O 2.21, O 2.24, O 2.54", "X's_neighbours_Å": "Si 1.65, Hf 2.17, Hf 2.24", "angles_at_X_from_M_degrees": [104, 127], "distances_Å": {"M–X": 2.24}, "Bader_charges": {"M": 2.66, "X": -1.51}, "gap_at_Γ_eV": {"r²SCAN+rVV10": 4.76, "PBE0-D3(BJ)": 6.71}}, "before the top": {"distances_Å": {"M–X": 2.18, "M–Y": 4.56, "Y–H": 0.98, "X–H": 2.69}, "Bader_charges": {"M": 2.67, "X": -1.51, "Y": -1.27, "H": 0.65}, "Y's_neighbours_Å": "H 0.97, H 0.98, Hf 2.51", "other_bonds_changed": {"made": {"Hf–O(Y)": 1}}, "gap_at_Γ_eV": {"r²SCAN+rVV10": 4.79, "PBE0-D3(BJ)": 6.75}}, "top": {"distances_Å": {"M–X": 2.49, "M–Y": 2.28, "Y–H": 1.34, "X–H": 1.1}, "Bader_charges": {"M": 2.66, "X": -1.5, "Y": -1.32, "H": 0.66}, "other_bonds_changed": {"made": {"Hf–O(Y)": 1}}, "gap_at_Γ_eV": {"r²SCAN+rVV10": 4.79, "PBE0-D3(BJ)": 6.75}}, "products": {"distances_Å": {"M–X": 2.72, "M–Y": 2.15, "Y–H": 2.76, "X–H": 0.98}, "Bader_charges": {"M": 2.66, "X": -1.48, "Y": -1.31, "H": 0.69}, "Y's_neighbours_Å": "H 0.97, Hf 2.13, Hf 2.15", "other_bonds_changed": {"made": {"Hf–O(Y)": 1}, "parted": {"Hf(M)–O": 1}}, "gap_at_Γ_eV": {"r²SCAN+rVV10": 4.86, "PBE0-D3(BJ)": 6.81}}, "atoms_about_M_at_the_top_Å": "Hf(M) 0.00 0.00 0.00; O -1.36 -0.12 1.35; O -0.42 -1.82 -0.55; O 1.52 -0.34 1.33; O -0.25 0.68 -2.08; O(Y) -0.84 2.12 -0.02; H(H) 0.43 2.40 0.30; O(X) 1.33 2.09 -0.24; O 1.65 -0.94 -2.00; H -1.63 2.58 0.34; Hf -0.05 2.86 -1.98; O -1.13 2.03 2.84; Si 2.82 2.44 -0.82; O 3.83 1.25 -0.27; O 2.49 2.37 -2.39; O -1.44 4.14 -1.59; O -3.17 3.45 0.58; O 3.38 3.77 -0.16", "rates": {"25 °C": {"log10_prefactor_per_s": 13.7, "log10_rate_once_there_per_s": -5.5, "log10_rate_at_1_bar_per_s": -5.5, "its_range_over_the_methods": [-6.0, -5.4], "free_energy_of_reaction_eV": 0.27}, "400 °C": {"log10_prefactor_per_s": 12.8, "log10_rate_once_there_per_s": 4.3, "log10_rate_at_1_bar_per_s": 2.6, "its_range_over_the_methods": [0.8, 2.6], "free_energy_of_reaction_eV": 0.91}, "900 °C": {"log10_prefactor_per_s": 12.5, "log10_rate_once_there_per_s": 7.6, "log10_rate_at_1_bar_per_s": 3.6, "its_range_over_the_methods": [2.5, 3.6], "free_energy_of_reaction_eV": 1.71}}}}, {"cell": 2, "atoms_M_and_X": [12, 54], "chosen_for": "low products", "outcome": "By DFT, the molecule splits at another bond first, so only these products are given, as DFT relaxed them from the potential's. M and X stay bonded in the products.", "over_the_free_gas_and_the_bare_film_eV": {"products": {"r²SCAN+rVV10": -1.78, "r²SCAN": -1.53, "rev-vdW-DF2": -1.53, "PBE0-D3(BJ)": -1.63}}, "r²SCAN+rVV10": {"zero-point_energies_to_add_eV": {"products": 0.1}, "bare_film": {"M's_neighbours_Å": "O 1.87, O 1.95, O 2.03, O 2.09, O 2.58, O 2.59", "X's_neighbours_Å": "Hf 1.87, Hf 2.01", "angles_at_X_from_M_degrees": [149], "distances_Å": {"M–X": 1.87}, "Bader_charges": {"M": 2.62, "X": -1.22}, "gap_at_Γ_eV": {"r²SCAN+rVV10": 4.76, "PBE0-D3(BJ)": 6.71}}, "products": {"distances_Å": {"M–X": 2.11, "M–Y": 1.99, "Y–H": 3.47, "X–H": 0.97}, "Bader_charges": {"M": 2.68, "X": -1.3, "Y": -1.29, "H": 0.63}, "Y's_neighbours_Å": "H 0.97, Hf 1.99, Hf 2.21", "other_bonds_changed": {"made": {"Hf–O(X)": 1, "Hf–O(Y)": 1}, "parted": {"Hf–O": 1, "Hf–O(X)": 1}}, "gap_at_Γ_eV": {"r²SCAN+rVV10": 4.72, "PBE0-D3(BJ)": 6.67}}, "atoms_about_M_in_the_products_Å": "Hf(M) 0.00 0.00 0.00; O -1.38 -1.03 0.87; O(Y) 1.56 -0.63 1.07; O 0.77 1.85 0.47; O -0.09 0.82 -1.92; O(X) 0.64 -1.65 -1.16; H 1.92 0.04 1.67; H(H) 0.40 -1.49 -2.09; O -2.24 1.80 0.43; Si -0.81 0.90 -3.38; O -2.30 -1.95 -2.25; O 0.90 -3.62 1.06; Hf 2.57 -2.48 1.75; Hf 0.96 -3.81 -0.99; O 2.92 -2.96 -0.52; O -0.54 -0.38 -4.31; O 2.37 -1.45 3.38; O -0.32 -3.69 -2.49; O 4.21 -1.50 1.05; Si -1.76 -3.26 -3.00", "rates": {"25 °C": {"free_energy_of_reaction_eV": -1.23}, "400 °C": {"free_energy_of_reaction_eV": -0.62}, "900 °C": {"free_energy_of_reaction_eV": 0.13}}}}, {"cell": 2, "atoms_M_and_X": [17, 62], "chosen_for": "a low top", "outcome": "The path has one saddle. With the final settings and zero-point energies next to no barrier is left, so it has no rate. M and X stay bonded in the products.", "over_the_free_gas_and_the_bare_film_eV": {"before the top": {"r²SCAN+rVV10": -0.84, "r²SCAN": -0.59, "rev-vdW-DF2": -0.7, "PBE0-D3(BJ)": -0.67}, "top": {"r²SCAN+rVV10": -0.79, "r²SCAN": -0.54, "rev-vdW-DF2": -0.65, "PBE0-D3(BJ)": -0.62}, "products": {"r²SCAN+rVV10": -1.49, "r²SCAN": -1.25, "rev-vdW-DF2": -1.3, "PBE0-D3(BJ)": -1.33}}, "barrier_eV": {"r²SCAN+rVV10": 0.05, "r²SCAN": 0.05, "rev-vdW-DF2": 0.05, "PBE0-D3(BJ)": 0.05}, "r²SCAN+rVV10": {"zero-point_energies_to_add_eV": {"before the top": 0.11, "top": 0.02, "products": 0.1}, "top's_imaginary_wavenumber_with_the_rest_of_the_film_held_per_cm": 316, "bare_film": {"M's_neighbours_Å": "O 1.93, O 2.01, O 2.01, O 2.10, O 2.16, O 2.51", "X's_neighbours_Å": "Si 1.59, Hf 2.01", "angles_at_X_from_M_degrees": [103], "distances_Å": {"M–X": 2.01}, "Bader_charges": {"M": 2.61, "X": -1.45}, "gap_at_Γ_eV": {"r²SCAN+rVV10": 4.76, "PBE0-D3(BJ)": 6.71}}, "before the top": {"distances_Å": {"M–X": 2.12, "M–Y": 2.53, "Y–H": 1.01, "X–H": 1.65}, "Bader_charges": {"M": 2.58, "X": -1.48, "Y": -1.33, "H": 0.68}, "Y's_neighbours_Å": "H 0.98, H 1.01, Hf 2.19, Hf 2.53", "other_bonds_changed": {"made": {"Hf–O": 1, "Hf–O(Y)": 1}, "parted": {"Hf–O": 1, "Hf(M)–O": 1}}, "gap_at_Γ_eV": {"r²SCAN+rVV10": 4.68, "PBE0-D3(BJ)": 6.63}}, "top": {"distances_Å": {"M–X": 2.2, "M–Y": 2.46, "Y–H": 1.16, "X–H": 1.28}, "Bader_charges": {"M": 2.59, "X": -1.46, "Y": -1.32, "H": 0.65}, "other_bonds_changed": {"made": {"Hf–O": 1, "Hf–O(Y)": 1}, "parted": {"Hf–O": 1, "Hf(M)–O": 1}}, "gap_at_Γ_eV": {"r²SCAN+rVV10": 4.7, "PBE0-D3(BJ)": 6.66}}, "products": {"distances_Å": {"M–X": 2.34, "M–Y": 2.19, "Y–H": 3.07, "X–H": 0.97}, "Bader_charges": {"M": 2.64, "X": -1.47, "Y": -1.31, "H": 0.7}, "Y's_neighbours_Å": "H 0.97, Hf 2.03, Hf 2.19", "other_bonds_changed": {"made": {"Hf–O": 1, "Hf–O(Y)": 1}, "parted": {"Hf–O": 1, "Hf(M)–O": 1}}, "gap_at_Γ_eV": {"r²SCAN+rVV10": 4.7, "PBE0-D3(BJ)": 6.64}}, "atoms_about_M_at_the_top_Å": "Hf(M) 0.00 0.00 0.00; O 0.85 -1.54 0.73; O -0.18 1.02 1.63; O -1.60 -1.12 -0.64; O(X) 1.44 1.40 -0.89; O 0.52 -0.51 -2.17; H(H) 0.42 2.15 -0.77; O(Y) -0.71 2.29 -0.53; Si 1.51 0.79 -2.39; H -0.77 2.86 0.26; O -1.58 0.84 -2.66; Hf -2.32 2.45 -1.92; O 2.81 -0.10 -2.85; O 1.17 1.89 -3.49; O -1.64 4.42 -1.55", "rates": {"25 °C": {"free_energy_of_reaction_eV": -0.94}, "400 °C": {"free_energy_of_reaction_eV": -0.34}, "900 °C": {"free_energy_of_reaction_eV": 0.42}}}}, {"cell": 3, "atoms_M_and_X": [3, 73], "chosen_for": "being typical", "outcome": "The path has one saddle. The barrier counts from another minimum of the molecule's, which lies 0.59 eV under the path's start. The molecule rests on another atom than M, and the barrier includes its move from there, where it may split more easily. M and X stay bonded in the products.", "over_the_free_gas_and_the_bare_film_eV": {"before the top": {"r²SCAN+rVV10": -1.27, "r²SCAN": -1.04, "rev-vdW-DF2": -1.07, "PBE0-D3(BJ)": -1.12}, "top": {"r²SCAN+rVV10": 0.15, "r²SCAN": 0.39, "rev-vdW-DF2": 0.36, "PBE0-D3(BJ)": 0.29}, "products": {"r²SCAN+rVV10": -0.26, "r²SCAN": -0.02, "rev-vdW-DF2": -0.01, "PBE0-D3(BJ)": -0.16}}, "barrier_eV": {"r²SCAN+rVV10": 1.42, "r²SCAN": 1.42, "rev-vdW-DF2": 1.43, "PBE0-D3(BJ)": 1.41}, "r²SCAN+rVV10": {"zero-point_energies_to_add_eV": {"before the top": 0.12, "top": -0.01, "products": 0.09}, "top's_imaginary_wavenumber_with_the_rest_of_the_film_held_per_cm": 786, "bare_film": {"M's_neighbours_Å": "O 1.97, O 2.04, O 2.07, O 2.08, O 2.13, O 2.20", "X's_neighbours_Å": "Hf 1.91, Hf 2.07, Hf 2.47", "angles_at_X_from_M_degrees": [98, 138], "distances_Å": {"M–X": 2.07}, "Bader_charges": {"M": 2.64, "X": -1.26}, "gap_at_Γ_eV": {"r²SCAN+rVV10": 4.79, "PBE0-D3(BJ)": 6.72}}, "before the top": {"distances_Å": {"M–X": 2.08, "M–Y": 5.41, "Y–H": 0.99, "X–H": 6.54}, "Bader_charges": {"M": 2.64, "X": -1.26, "Y": -1.31, "H": 0.68}, "Y's_neighbours_Å": "H 0.97, H 0.99, Hf 2.18", "other_bonds_changed": {"made": {"Hf–O(Y)": 1}}, "gap_at_Γ_eV": {"r²SCAN+rVV10": 4.86, "PBE0-D3(BJ)": 6.79}}, "top": {"distances_Å": {"M–X": 2.14, "M–Y": 2.38, "Y–H": 1.28, "X–H": 1.19}, "Bader_charges": {"M": 2.62, "X": -1.27, "Y": -1.29, "H": 0.63}, "other_bonds_changed": {"made": {"Hf–O(Y)": 1}, "parted": {"Hf–O(X)": 1}}, "gap_at_Γ_eV": {"r²SCAN+rVV10": 4.59, "PBE0-D3(BJ)": 6.5}}, "products": {"distances_Å": {"M–X": 2.26, "M–Y": 2.16, "Y–H": 2.8, "X–H": 0.98}, "Bader_charges": {"M": 2.65, "X": -1.3, "Y": -1.29, "H": 0.66}, "Y's_neighbours_Å": "H 0.97, Hf 2.12, Hf 2.16", "other_bonds_changed": {"made": {"Hf–O(Y)": 1}, "parted": {"Hf–O(X)": 1}}, "gap_at_Γ_eV": {"r²SCAN+rVV10": 4.45, "PBE0-D3(BJ)": 6.38}}, "atoms_about_M_at_the_top_Å": "Hf(M) 0.00 0.00 0.00; O 0.22 0.40 1.92; O 1.06 1.73 -0.48; O 1.63 -0.72 -1.14; O(X) -1.67 1.20 -0.59; O 0.43 -1.88 0.93; O -0.86 -1.47 -1.30; H(H) -2.11 0.57 0.32; O(Y) -2.03 -0.38 1.18; Hf -0.56 -1.22 2.71; H -2.83 -0.93 1.07; Hf -2.62 1.44 -2.29; O -3.31 -0.66 -1.72; O -1.15 2.81 -2.99; O -2.32 -1.35 3.77", "rates": {"25 °C": {"log10_prefactor_per_s": 14.6, "log10_rate_once_there_per_s": -9.4, "log10_rate_at_1_bar_per_s": -9.4, "its_range_over_the_methods": [-9.6, -9.3], "free_energy_of_reaction_eV": 0.28}, "400 °C": {"log10_prefactor_per_s": 13.5, "log10_rate_once_there_per_s": 2.8, "log10_rate_at_1_bar_per_s": 2.8, "its_range_over_the_methods": [1.9, 2.8], "free_energy_of_reaction_eV": 0.89}, "900 °C": {"log10_prefactor_per_s": 13.1, "log10_rate_once_there_per_s": 7.0, "log10_rate_at_1_bar_per_s": 4.3, "its_range_over_the_methods": [3.3, 4.3], "free_energy_of_reaction_eV": 1.66}}}}, {"cell": 3, "atoms_M_and_X": [9, 80], "chosen_for": "a low top", "outcome": "The path has one saddle. M and X stay bonded in the products.", "over_the_free_gas_and_the_bare_film_eV": {"before the top": {"r²SCAN+rVV10": -1.27, "r²SCAN": -1.04, "rev-vdW-DF2": -1.08, "PBE0-D3(BJ)": -1.12}, "top": {"r²SCAN+rVV10": -0.79, "r²SCAN": -0.57, "rev-vdW-DF2": -0.64, "PBE0-D3(BJ)": -0.65}, "products": {"r²SCAN+rVV10": -0.88, "r²SCAN": -0.65, "rev-vdW-DF2": -0.72, "PBE0-D3(BJ)": -0.74}}, "barrier_eV": {"r²SCAN+rVV10": 0.47, "r²SCAN": 0.47, "rev-vdW-DF2": 0.44, "PBE0-D3(BJ)": 0.48}, "r²SCAN+rVV10": {"zero-point_energies_to_add_eV": {"before the top": 0.12, "top": -0.02, "products": 0.08}, "top's_imaginary_wavenumber_with_the_rest_of_the_film_held_per_cm": 416, "bare_film": {"M's_neighbours_Å": "O 1.95, O 1.99, O 2.03, O 2.10, O 2.13", "X's_neighbours_Å": "Hf 2.04, Hf 2.10, Hf 2.16", "angles_at_X_from_M_degrees": [97, 108], "distances_Å": {"M–X": 2.1}, "Bader_charges": {"M": 2.61, "X": -1.28}, "gap_at_Γ_eV": {"r²SCAN+rVV10": 4.79, "PBE0-D3(BJ)": 6.72}}, "before the top": {"distances_Å": {"M–X": 2.21, "M–Y": 2.18, "Y–H": 0.97, "X–H": 2.23}, "Bader_charges": {"M": 2.66, "X": -1.28, "Y": -1.32, "H": 0.68}, "Y's_neighbours_Å": "H 0.97, H 0.99, Hf 2.18", "gap_at_Γ_eV": {"r²SCAN+rVV10": 4.86, "PBE0-D3(BJ)": 6.79}}, "top": {"distances_Å": {"M–X": 2.62, "M–Y": 2.05, "Y–H": 1.23, "X–H": 1.17}, "Bader_charges": {"M": 2.64, "X": -1.3, "Y": -1.31, "H": 0.66}, "gap_at_Γ_eV": {"r²SCAN+rVV10": 4.78, "PBE0-D3(BJ)": 6.72}}, "products": {"distances_Å": {"M–X": 2.6, "M–Y": 1.98, "Y–H": 1.65, "X–H": 1.0}, "Bader_charges": {"M": 2.63, "X": -1.34, "Y": -1.29, "H": 0.69}, "Y's_neighbours_Å": "H 0.97, Hf 1.98", "gap_at_Γ_eV": {"r²SCAN+rVV10": 4.75, "PBE0-D3(BJ)": 6.69}}, "atoms_about_M_at_the_top_Å": "Hf(M) 0.00 0.00 0.00; O -1.49 -1.25 0.11; O 0.62 0.59 1.81; O 1.46 0.46 -1.37; O(Y) -1.36 1.45 -0.53; O 1.45 -1.68 0.11; H(H) -0.53 2.31 -0.22; O(X) 0.54 2.56 0.16; H -2.31 1.58 -0.46; O -1.07 -1.29 -2.45; Hf 2.29 2.25 -0.84; Hf 1.02 2.80 2.20; O 2.93 2.52 1.24; O -0.77 3.37 2.67; O 1.83 3.79 -1.96; O -3.51 3.40 -0.75; O 1.57 4.83 1.30", "rates": {"25 °C": {"log10_prefactor_per_s": 14.9, "log10_rate_once_there_per_s": 6.9, "log10_rate_at_1_bar_per_s": 6.9, "its_range_over_the_methods": [6.8, 7.4], "free_energy_of_reaction_eV": -0.37}, "400 °C": {"log10_prefactor_per_s": 13.8, "log10_rate_once_there_per_s": 10.2, "log10_rate_at_1_bar_per_s": 10.2, "its_range_over_the_methods": [9.5, 10.2], "free_energy_of_reaction_eV": 0.21}, "900 °C": {"log10_prefactor_per_s": 13.4, "log10_rate_once_there_per_s": 11.4, "log10_rate_at_1_bar_per_s": 8.8, "its_range_over_the_methods": [7.8, 8.8], "free_energy_of_reaction_eV": 0.94}}}}, {"cell": 3, "atoms_M_and_X": [15, 21], "chosen_for": "being typical", "outcome": "The path has one saddle. The barrier counts from another minimum of the molecule's, which lies 0.72 eV under the path's start. The molecule rests on another atom than M, and the barrier includes its move from there, where it may split more easily. M and X stay bonded in the products.", "over_the_free_gas_and_the_bare_film_eV": {"before the top": {"r²SCAN+rVV10": -1.27, "r²SCAN": -1.04, "rev-vdW-DF2": -1.07, "PBE0-D3(BJ)": -1.12}, "top": {"r²SCAN+rVV10": 0.41, "r²SCAN": 0.66, "rev-vdW-DF2": 0.52, "PBE0-D3(BJ)": 0.6}, "products": {"r²SCAN+rVV10": -0.04, "r²SCAN": 0.21, "rev-vdW-DF2": 0.06, "PBE0-D3(BJ)": 0.15}}, "barrier_eV": {"r²SCAN+rVV10": 1.68, "r²SCAN": 1.7, "rev-vdW-DF2": 1.59, "PBE0-D3(BJ)": 1.72}, "r²SCAN+rVV10": {"zero-point_energies_to_add_eV": {"before the top": 0.12, "top": 0.09, "products": 0.11}, "top's_imaginary_wavenumber_with_the_rest_of_the_film_held_per_cm": 214, "bare_film": {"M's_neighbours_Å": "O 1.98, O 1.99, O 2.07, O 2.10, O 2.17, O 2.18", "X's_neighbours_Å": "Si 1.64, Hf 1.98", "angles_at_X_from_M_degrees": [134], "distances_Å": {"M–X": 1.98}, "Bader_charges": {"M": 2.7, "X": -1.49}, "gap_at_Γ_eV": {"r²SCAN+rVV10": 4.79, "PBE0-D3(BJ)": 6.72}}, "before the top": {"distances_Å": {"M–X": 1.99, "M–Y": 4.37, "Y–H": 0.97, "X–H": 3.88}, "Bader_charges": {"M": 2.7, "X": -1.49, "Y": -1.31, "H": 0.68}, "Y's_neighbours_Å": "H 0.97, H 0.99, Hf 2.18", "other_bonds_changed": {"made": {"Hf–O(Y)": 1}}, "gap_at_Γ_eV": {"r²SCAN+rVV10": 4.86, "PBE0-D3(BJ)": 6.79}}, "top": {"distances_Å": {"M–X": 2.15, "M–Y": 2.15, "Y–H": 2.08, "X–H": 0.97}, "Bader_charges": {"M": 2.72, "X": -1.43, "Y": -1.3, "H": 0.64}, "other_bonds_changed": {"parted": {"Hf–O": 1}}, "gap_at_Γ_eV": {"r²SCAN+rVV10": 4.56, "PBE0-D3(BJ)": 6.52}}, "products": {"distances_Å": {"M–X": 2.15, "M–Y": 2.14, "Y–H": 3.3, "X–H": 1.01}, "Bader_charges": {"M": 2.73, "X": -1.47, "Y": -1.31, "H": 0.66}, "Y's_neighbours_Å": "H 0.97, Hf 2.14", "other_bonds_changed": {"parted": {"Hf–O": 1}}, "gap_at_Γ_eV": {"r²SCAN+rVV10": 4.57, "PBE0-D3(BJ)": 6.56}}, "atoms_about_M_at_the_top_Å": "Hf(M) 0.00 0.00 0.00; O 0.71 1.54 -1.20; O 0.40 -0.76 -1.89; O -1.37 -1.57 -0.24; O -1.84 1.08 -0.01; O(Y) 0.91 1.22 1.51; O(X) -0.12 -0.85 1.97; O 1.88 -1.20 0.08; H(H) 0.83 -0.75 2.18; H 1.65 1.78 1.24; Si -1.05 -0.83 3.37; O 0.33 -3.36 1.48; O -2.52 -0.48 2.86; O -0.35 0.26 4.31; O -0.77 -2.37 3.84; O 3.00 1.56 3.21; Si -0.05 -3.60 3.02; Hf 1.37 1.24 4.36; O 2.49 -0.63 4.59", "rates": {"25 °C": {"log10_prefactor_per_s": 13.0, "log10_rate_once_there_per_s": -15.4, "log10_rate_at_1_bar_per_s": -15.4, "its_range_over_the_methods": [-16.1, -13.9], "free_energy_of_reaction_eV": 0.52}, "400 °C": {"log10_prefactor_per_s": 12.9, "log10_rate_once_there_per_s": 0.3, "log10_rate_at_1_bar_per_s": 0.3, "its_range_over_the_methods": [-0.7, 0.3], "free_energy_of_reaction_eV": 1.15}, "900 °C": {"log10_prefactor_per_s": 12.9, "log10_rate_once_there_per_s": 5.7, "log10_rate_at_1_bar_per_s": 3.0, "its_range_over_the_methods": [1.9, 3.0], "free_energy_of_reaction_eV": 1.95}}}}], "run_times": ["r²SCAN+rVV10 relaxation of the film alone, in VASP, 3 runs (108 atoms): 361 to 947 s each on 16 vCPUs (AMD EPYC).", "a search for the reaction's paths with the learned potential PET-MAD and D3(BJ), 3 runs (111 atoms): 3,280 to 3,696 s each on 8 vCPUs (Intel Xeon).", "r²SCAN+rVV10 search for the saddle and its two sides, in VASP, with the learned potential PET-MAD choosing the steps, 6 runs (111 atoms): 1,455 to 7,664 s each on 16 vCPUs (AMD EPYC).", "r²SCAN+rVV10 relaxation of the products, in VASP, with the learned potential PET-MAD choosing the steps, 6 runs (111 atoms): 247 to 605 s each on 16 vCPUs (AMD EPYC, Intel Xeon).", "single points in r²SCAN+rVV10, then rev-vdW-DF2, then r²SCAN, then PBE0-D3(BJ), in VASP, 19 runs (3 to 111 atoms): 158 to 3,446 s each on 16 vCPUs (AMD EPYC, Intel Xeon).", "r²SCAN+rVV10 vibrations of the reacting atoms, by finite differences, in VASP, 22 runs (108 to 111 atoms): 743 to 4,408 s each on 16 vCPUs (AMD EPYC, Intel Xeon).", "r²SCAN+rVV10 single points with no spin, opposed spins and as a triplet, in VASP, 11 runs (111 atoms): 1,124 to 4,377 s each on 16 vCPUs (AMD EPYC, Intel Xeon).", "r²SCAN+rVV10 relaxation of the film once the gas is taken out, in VASP, with the learned potential PET-MAD choosing the steps, 6 runs (108 atoms): 491 to 1,098 s each on 16 vCPUs (AMD EPYC).", "r²SCAN+rVV10 relaxation and vibrations of the free gas, in VASP (3 atoms): 507 s on 16 vCPUs (Intel Xeon)."]}